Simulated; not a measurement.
{"formula": "Ba4FeTa10O30", "space_group": "Imm2", "property": "band gap", "method": {"name": "HSE06, without phonons or spin–orbit coupling, but for the values that name the coupling", "program": "dft", "known_error": "In our tests on 44 magnetic insulators of 3d metals, HSE06 missed the measured gap, mostly an edge of absorption, by 0.7 eV on average, and was usually too wide."}, "notes": ["Whether the gap is direct is left open, since the calculated cell is nearly 2 copies of a smaller one, whose bands it folds together.", "Excitations within a partly filled d shell can absorb light far below this gap.", "That is with the moments along c, and is only an estimate, since a magnet's band edges may be other states in the two methods.", "The remaining notes are on the crystal's structure and ground state.", "r²SCAN+U can choose the wrong magnetic order, or give one to a crystal that really has none."], "caution": "The crystal's structure or ground state is in some doubt; see the notes after the results.", "structure": {"cell": {"a": 7.808, "b": 10.221, "c": 15.185}, "sites": [["Ba", "2a", 0, 0, 0], ["Ba", "2a", 0, 0, 0.4097], ["Ba", "2b", 0, 0.5, 0.4907], ["Ba", "2b", 0, 0.5, 0.8961], ["Fe", "2a", 0, 0, 0.6798], ["Ta", "4c", 0.2507, 0, 0.2007], ["Ta", "8e", 0.2485, 0.314, 0.0724], ["Ta", "8e", 0.2499, 0.3158, 0.3247], ["O", "2a", 0, 0, 0.1833], ["O", "2b", 0, 0.5, 0.7191], ["O", "4c", 0.236, 0, 0.8721], ["O", "4c", 0.2834, 0, 0.5341], ["O", "4d", 0, 0.1416, 0.5708], ["O", "4d", 0, 0.1967, 0.8464], ["O", "4d", 0, 0.2966, 0.0784], ["O", "4d", 0, 0.3344, 0.3303], ["O", "8e", 0.2155, 0.1359, 0.7035], ["O", "8e", 0.2332, 0.2471, 0.454], ["O", "8e", 0.2226, 0.3693, 0.6076], ["O", "8e", 0.2307, 0.1299, 0.2967]], "relaxed_in": "r²SCAN+U (U = 2.5 eV on Fe)", "starting_structure": "a calculated one from the Materials Project"}, "values": {"band_gap_eV": 2.61, "gap_type": null, "least_direct_gap_eV": null, "band_gap_with_spin_orbit_eV": 2.59, "sizes_of_the_largest_moments_within_atomic_spheres_μB": {"Fe": 3.53}}, "ground_state": {"method": "r²SCAN+U", "program": "dft", "energy_above_hull_meV_per_atom": 12, "band_gap_eV": 2.11, "band_gap_with_spin_orbit_eV": 2.09, "magnetic_order": "ferromagnetic", "kind_of_order_is_decided_in_this_method": false}, "notes_on_the_results": {"notes": ["The gap with spin–orbit coupling is HSE06's, less the 0.02 eV that the coupling takes from the gap in r²SCAN+U on this structure.", "The remaining notes are on the crystal's structure and ground state.", "The magnetic order is undecided, since the lowest states are too close to rank with confidence. The spins lie 7.8 Å or more apart and hardly couple, so they would be paramagnetic at all but the lowest temperatures."]}, "run_times": {"this_property": ["HSE06 single point with band energies, 2 runs (45 atoms, 16 k-points, bands at 4 k-points, spin-polarised): 1.8 to 1.9 min each on 32 vCPUs (AMD EPYC).", "PBEsol+U single point, 2 runs (45 atoms, 9 k-points, spin-polarised): 35 s each on 4 vCPUs (AMD EPYC).", "PBEsol+U search for the lowest filling of the orbitals (45 atoms, 9 k-points, spin-polarised, light settings): 3.9 min on 4 vCPUs (AMD EPYC).", "Together these used 2.3 vCPU-hours."]}}